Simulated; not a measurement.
{"property": "XPS core-level shifts at a defect", "host": "silicon", "formula": "Si", "space_group": "Fd-3m", "defect": "In on a site of Si next to an interstitial Li", "symbol": "In_Si–Li_i(0)", "charge": 0, "series": ["Core-level shifts of Li in silicon", "Core-level shifts of In in silicon", "Core-level shifts of the host's atoms around a guest on a site of Si next to an interstitial Li in silicon"], "method": "Every value is calculated by DFT, and not measured, in the plane-wave PAW program VASP 6.6.1. The cell has 216 sites, on a lattice from r²SCAN in our DFT code, with one mean-value k-point, a cutoff of 320 eV and the PAW files In_d, Li_GW and Si_GW. The start is the lowest state of this charge in an earlier search of many sites, shapes and spins, in r²SCAN and HSE06. Its relaxation is in the meta-GGA r²SCAN, as a closed shell. That state's bonds, charges and core levels are used to choose at most three atoms, within 5.5 Å of the defect. On that structure, r²SCAN, the screened hybrid HSE06 and the GGA PBEsol give each one's binding energy as the difference of two total energies (ΔSCF), without and with a whole core hole. Its electron leaves the cell, the valence electrons relax, and the atoms and the other core electrons are held. The hole has no spin, and there is no spin–orbit coupling. Such an energy holds a constant of the PAW file, so only its shift is given, from a reference in the same supercell. Our own code aligns each cell with the perfect one by its far atoms' core levels, and takes out the potential of a charged defect's images, as Kumagai and Oba's point charges (Phys. Rev. B 89, 195205) in the crystal's calculated static permittivity. The warm-ups start from neutral atoms' density, which in a charged cell draws a harmless warning from VASP's mixer (BRMIX).", "definitions": "A positive shift is to a higher binding energy. It's that between two peaks of one sample, with one Fermi level, in the limit of few defects. A defect that moves the Fermi level also moves all the peaks together, which isn't counted. A charged defect's own potential is counted, with no screening by free carriers or by a nearby defect of the other sign. The initial-state part is from the Kohn–Sham core level in the ground state, and the screening part is the rest, which is negative where the electrons screen the hole better than at the reference. The final state is the one that an SCF with a closed shell reached, and there are no satellites, widths or intensities. Few atoms lie beside a dilute defect, so a shift doesn't show that its peak could be seen. A small v is a vacancy.", "lab_check": "This method missed its lab check, whose mark was a mean miss of 25%. On 36 shifts of a host's atom with one or two known bonds changed, r²SCAN's mean miss was 0.63 eV, or 56% of the measured shifts' mean size (59% in HSE06 and 52% in PBEsol). Of the 34 that were measured at 0.3 eV or more, it gave 33 the right sign and 1 almost no shift, but it gave the smaller shift of Si–H in silicon the wrong sign. All are lines of O, C, Si, Ge or As, so no metal's line was checked, and none was measured at a lone defect in a bulk crystal. They are of the same bond at a surface, at an interface or in a film, where its strain, screening and charge differ. Our shift was too large in 13 of the 14 where our defect was charged (mostly O–H), and too small in 15 of the 22 where it was neutral. On 6 shifts between two forms of a guest, mostly in heavily doped or implanted samples, r²SCAN's mean miss was 2.55 eV (89%), with every sign right. Most of that miss is from two shifts in SiO₂ between forms of opposite charge, which it made about 2.5 times too large.", "known_error": "In our tests in r²SCAN, a cell about twice as large moved 35 shifts at 16 charged defects by a mean 0.02 eV (1.5% of their mean size) and at most 0.08, and 12 shifts at 6 neutral ones by a mean 0.04 eV (6%) and at most 0.15, at a deep defect in silicon. A cutoff of 600 eV with harder PAW files for the light elements moved 20 shifts by a mean 0.01 eV (0.7%). Like atoms' core levels in the perfect cells differ by up to 0.04 eV, and mostly by under 0.01, so a shift of under 0.1 eV means little. Searching 61 defects again, with three times the random moves, found a lower state at 7 of their 183 stable charges (4%).", "notes": ["With one k-point, atoms that should be alike beside a deep defect in silicon can differ in their places and shifts, and the most shifted of them is the one given. ", "In our tests on a few gas molecules, the frozen core of this PAW file for Si made Si 2p shifts about 10% larger than all-electron ΔSCF's in PySCF with bonds to F or Cl, and about 20% with bonds to O."], "lines": [{"line": "Li 1s", "atom": "Li1", "which": "the defect's own Li", "neighbours_in_r²SCAN": "9 Si at 2.49 to 2.77 Å and 1 In at 2.50 Å", "against": "the line of Li_i(+1) in the same crystal", "shift_eV": {"r²SCAN": -0.47, "HSE06": -0.49, "PBEsol": -0.44}, "agreement_between_methods": "The three methods agree on the sign. They span 0.05 eV, or 11% of their mean size.", "parts_in_r²SCAN_eV": {"initial_state": -0.48, "screening": 0.01}, "alignment_and_images_included_in_r²SCAN_eV": -0.19, "reference_sites_in_r²SCAN": [{"neighbours": "10 Si at 2.44 to 2.75 Å"}]}, {"line": "In 3d", "atom": "In2", "which": "the defect's own In", "neighbours_in_r²SCAN": "4 Si at 2.46 to 2.57 Å and 1 Li at 2.50 Å", "against": "the line of In_Si(-1) in the same crystal", "shift_eV": {"r²SCAN": 0.57, "HSE06": 0.59, "PBEsol": 0.53}, "agreement_between_methods": "The three methods agree on the sign. They span 0.06 eV, or 11% of their mean size.", "parts_in_r²SCAN_eV": {"initial_state": 0.58, "screening": -0.01}, "alignment_and_images_included_in_r²SCAN_eV": 0.22, "reference_sites_in_r²SCAN": [{"neighbours": "4 Si at 2.52 Å"}]}, {"line": "Si 2p", "atom": "Si3", "which": "the Si whose bonds the defect changes most, or one of several such, which is on or near a site of its own, 2.5 Å from the nearest part of the defect", "neighbours_in_r²SCAN": "3 Si at 2.32 to 2.33 Å and 1 In at 2.46 Å", "against": "the line of Si in the perfect crystal", "shift_eV": {"r²SCAN": -0.45, "HSE06": -0.46, "PBEsol": -0.39}, "agreement_between_methods": "The three methods agree on the sign. They span 0.07 eV, or 16% of their mean size.", "parts_in_r²SCAN_eV": {"initial_state": -0.4, "screening": -0.05}, "alignment_and_images_included_in_r²SCAN_eV": 0.03, "reference_sites_in_r²SCAN": [{"neighbours": "4 Si at 2.36 Å"}]}], "structure_in_r²SCAN": {"shape": "One Li lies between the sites, with 9 Si at 2.49 to 2.77 Å and 1 In at 2.50 Å. One In lies on a 4-fold site of Si, with 4 Si at 2.46 to 2.57 Å and 1 Li at 2.50 Å. Those two atoms are 2.50 Å apart.", "largest_force_eV_per_Å": 0.02, "triplet_above_the_closed_shell_at_this_structure_and_k_point_eV": 1.04, "nearest_and_most_shifted_atoms": {"columns": "atom, x, y and z (Å from the defect's middle), and initial-state shift (eV; In 3d, Li 1s and Si 2p) from its own site in the perfect crystal, or for one of the defect's own atoms from its reference", "rows": ["Li1 0.722 0.722 -0.722 -0.48", "In2 -0.722 -0.722 0.722 +0.58", "Si3 -2.145 -2.144 2.144 -0.40", "Si4 2.187 2.187 0.657 +0.16", "Si5 2.187 -0.656 -2.187 +0.16", "Si6 -0.657 2.187 -2.187 +0.16", "Si7 -2.042 0.837 -0.836 -0.33", "Si8 0.836 0.837 2.041 -0.33", "Si9 0.837 -2.042 -0.837 -0.33", "Si10 3.494 0.755 -0.755 +0.20", "Si11 0.755 3.494 -0.755 +0.20", "Si12 0.755 0.755 -3.494 +0.20", "Si13 -0.620 -3.385 3.386 -0.09", "Si14 -3.386 -3.385 0.620 -0.09", "Si15 -3.386 -0.620 3.386 -0.09", "Si16 -0.593 -3.352 -2.141 -0.05"]}, "references": {"In_Si(-1)": "One In lies on a 4-fold site of Si, with 4 Si at 2.52 Å.", "Li_i(+1)": "One Li lies between the sites, with 10 Si at 2.44 to 2.75 Å."}, "primitive_cell_Å": ["0.0000 2.7221 -2.7221", "-2.7221 -2.7221 0.0000", "0.0000 2.7221 2.7221"], "supercell_matrix": [[-3, -6, -3], [-3, 0, 3], [-3, 0, -3]], "nearest_image_Å": 16.3}, "run_times": ["r²SCAN relaxation in VASP, with core levels and a triplet's single point, 3 runs (216 to 217 atoms): 819 to 1,654 s each on 16 vCPUs (AMD EPYC, Intel Xeon).", "r²SCAN relaxation of the perfect cell in VASP, with core levels and Bader charges (216 atoms): 466 s on 16 vCPUs (AMD EPYC).", "r²SCAN single point in VASP, and its Bader charges in critic2 (216 atoms): 447 s on 16 vCPUs (Intel Xeon).", "r²SCAN single points without a core hole and with each, in VASP, from a semilocal warm-up, 4 runs (216 to 217 atoms): 488 to 2,932 s each on 16 vCPUs (AMD EPYC, Intel Xeon).", "HSE06 single point without a core hole, in VASP, from a semilocal warm-up, 4 runs (216 to 217 atoms): 947 to 1,328 s each on 16 vCPUs (AMD EPYC).", "HSE06 single point with a core hole, in VASP, from a semilocal warm-up, 6 runs (216 to 217 atoms): 870 to 1,413 s each on 16 vCPUs (AMD EPYC, Intel Xeon).", "PBEsol single points without a core hole and with each, in VASP, from a semilocal warm-up, 4 runs (216 to 217 atoms): 297 to 1,808 s each on 16 vCPUs (AMD EPYC).", "PBEsol single point without a core hole, in VASP, from a semilocal warm-up (216 atoms): 156 s on 16 vCPUs (AMD EPYC)."]}